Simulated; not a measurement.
{"reaction": "TeHMe → TeMe + H", "what": "Loss of H from hydrido(methyl)tellurium as a radical, in the gas", "ligands": {"Me": "methyl"}, "about": "Each species is calculated as one uncharged molecule in vacuum, in its lowest form found, whatever its form in a real solid, liquid or vapour. Molecules are chosen to fill series, and some have never been made.", "series": ["Loss of H from MHMe as a radical, in the gas", "Loss of X from TeMeX as a radical, in the gas", "Loss of H from TeHZ as a radical, in the gas"], "method": {"program": "The DFT code, in Gaussian basis sets, with all electrons and scalar relativity (X2C).", "structures": "Shapes, conformers and spins were searched with the learned potential OrbMol-v2. The lowest few of each spin were then relaxed in PBE0-D3(BJ), which also gave the harmonic vibrations. That used x2c-TZVPPall on C and H, and the energies' basis on other atoms.", "energies": "Single points on those structures, each with a search for lower electronic states, in x2c-TZVPPall (quadruple zeta from K on) with added diffuse functions, and with no counterpoise correction. Open shells are unrestricted, and so is a singlet where that lowers it. Each species has the spin that is lowest in ωB97M-V, which is the main method. ωB97M(2) is a double hybrid.", "CCSD(T)": "On restricted Hartree–Fock orbitals, in x2c-TZVPPall, plus MP2's change on going to x2c-QZVPPall with added diffuse functions. Hf to Hg instead have cc-pwCVTZ-PP and cc-pwCVQZ-PP, with core potentials. The valence is correlated, with any shells just under it, and the rest is frozen. It isn't extrapolated to a complete basis.", "thermal_terms": "An ideal gas at 1 bar, of rigid rotors with PBE0-D3(BJ)'s unscaled harmonic vibrations. The entropy of modes under about 100 cm⁻¹ is damped by Grimme's formula. Only one conformer counts, so entropies and free energies of floppy molecules are rough. All the methods share these terms, and the spin–orbit shift.", "charges_and_bond_orders": "Intrinsic charges and spin populations come from the DFT code's own form of intrinsic atomic orbitals, and bond orders are Wiberg–Mayer indices in similar orbitals.", "spin_orbit_coupling": "Its shift is that of self-consistent two-component PBE0, in a triple-zeta basis with spin–orbit core potentials on heavy atoms. A light degenerate radical has its first-order lowering instead, and a free F, Cl or Br atom has its hydride's shift plus that lowering (an atom's from the DFT code's built-in PBE atom)."}, "check_against_measurements": "On 36 measured main-group bond enthalpies (nearly all to H, halogens or alkyls, and none of them to Ga or In), ωB97M-V is off by a mean of 10 kJ/mol (3.1%), and passes the marks that were set beforehand. Its changes between like molecules are 18% off, and 40 of the 40 clear ones have the right sign. The other methods' mean errors are PBE0-D3(BJ) 4.7% on 39, r²SCAN-D4 5.4% on 39, ωB97M(2) 3.3%, CCSD(T) 3.3% on 38. Cases that the two ωB97M functionals were probably fitted to don't count for those.", "check_of_the_search": "Of 139 random reactions that were searched again, with 2.5 times the effort and other random starts, 0 of 263 species and 2 of 32 saddles came out over 4 kJ/mol lower. The largest fall in a barrier was 41 kJ/mol (13%). The reaction enthalpies moved by a mean of 0.1 kJ/mol (0.04%). That leaves out 1 whose repeat hadn't ended.", "doubts": ["TeMe has a degenerate ground state, whose spin–orbit lowering (about 22 kJ/mol to first order) is treated only roughly, and may be missed in part or wholly. Every method shares that error."], "products_less_reactants": {"enthalpy_at_298_K_kJ_per_mol": {"ωB97M-V": 262.4, "PBE0-D3(BJ)": 259.4, "r²SCAN-D4": 261.2, "ωB97M(2)": 268.1, "CCSD(T)": 268.5}, "agreement": "The 5 values agree on its sign. They span 9 kJ/mol, or 3% of ωB97M-V's.", "its_parts_kJ_per_mol": {"ωB97M-V electronic energy": 302.9, "spin–orbit shift": -23.6, "PBE0-D3(BJ) zero-point energy": -21.7, "heating to 298 K": 4.7}, "PBE0-D3(BJ)_entropy_at_298_K_J_per_mol_K": 99, "ωB97M-V_Gibbs_energy_at_1_bar_kJ_per_mol": {"298 K": 233, "500 K": 212, "700 K": 191}, "D3(BJ)_dispersion's_part_of_PBE0's_value_kJ_per_mol": 1.6}, "the_broken_bond_in_PBE0-D3(BJ)": {"ligand": "H", "distances_Å": {"Te–H": 1.658}, "bond_order": 0.99, "relaxed_force_constant_N_per_m": 273, "ligand's_intrinsic_charge_e": -0.02, "ligand's_Bader_charge_e": -0.23, "electronic_energy_to_part_the_unrelaxed_fragments_kJ_per_mol": 299, "their_relaxation_afterwards_kJ_per_mol": {"the rest": 0, "the ligand": 0}}, "ceilings_on_the_rate": {"method": "A rough ceiling, as no path was searched: the equilibrium constant, times the rate at which the two products would rejoin if every collision of hard spheres 5 Å across did so, and at most kT/h. A barrier to rejoining, a change of spin or the need to line up makes the real rate lower, perhaps by powers of ten. It's the forward rate alone, in the high-pressure limit, so a small molecule at a reactor's pressure can be far slower, and a surface far faster. The rates aren't checked against measurements, and an error of 10 kJ/mol changes one 8-fold at 300 °C. The methods share their entropies, whose error can be tenfold too, and isn't in the spread.", "200 °C": {"log10_of_the_rate_per_s": {"ωB97M-V": -13.2, "PBE0-D3(BJ)": -12.8, "r²SCAN-D4": -13.0, "ωB97M(2)": -13.8, "CCSD(T)": -13.8}, "spread_across_methods_in_powers_of_ten": 1.0, "in_ωB97M-V": {"set_by": "the products' parting", "ΔH_kJ_per_mol": 264, "log10_of_the_prefactor_of_exp(−ΔH/RT)_per_s": 16.0}}, "300 °C": {"log10_of_the_rate_per_s": {"ωB97M-V": -8.1, "PBE0-D3(BJ)": -7.8, "r²SCAN-D4": -8.0, "ωB97M(2)": -8.6, "CCSD(T)": -8.6}, "spread_across_methods_in_powers_of_ten": 0.8, "in_ωB97M-V": {"set_by": "the products' parting", "ΔH_kJ_per_mol": 265, "log10_of_the_prefactor_of_exp(−ΔH/RT)_per_s": 16.1}}, "400 °C": {"log10_of_the_rate_per_s": {"ωB97M-V": -4.5, "PBE0-D3(BJ)": -4.3, "r²SCAN-D4": -4.4, "ωB97M(2)": -5.0, "CCSD(T)": -5.0}, "spread_across_methods_in_powers_of_ten": 0.7, "in_ωB97M-V": {"set_by": "the products' parting", "ΔH_kJ_per_mol": 266, "log10_of_the_prefactor_of_exp(−ΔH/RT)_per_s": 16.1}}}, "species": [{"species": "TeHMe", "name": "hydrido(methyl)tellurium", "formula": "CH4Te", "spin": "singlet", "starts_relaxed": {"by the learned potential": 24, "by DFT, until clearly higher": 3}, "in_PBE0-D3(BJ)": {"bonds_to_the_centre": [{"ligand": "H", "count": 1, "distances_Å": {"Te–H": 1.658}, "bond_order": 0.99, "relaxed_force_constant_N_per_m": 273, "ligand's_intrinsic_charge_e": -0.02}, {"ligand": "Me", "count": 1, "distances_Å": {"Te–C": 2.141}, "bond_order": 1.01, "relaxed_force_constant_N_per_m": 218, "ligand's_intrinsic_charge_e": -0.12}], "angles_degrees": {"C–Te–H": [94]}, "centre's_charge_e": {"intrinsic": 0.14, "Bader": 0.42}, "dipole_moment_D": 1.2, "highest_filled_level_eV": -6.1, "orbital_gap_eV": 5.28, "zero_point_energy_kJ_per_mol": 112.7, "entropy_at_298_K_J_per_mol_K": 279, "strongest_harmonic_infrared_bands_[cm⁻¹,km/mol]": [[848, 8], [907, 19], [1260, 8], [2151, 49], [3084, 10]], "atoms_Å": "Te 0.000 0.000 0.000; H -1.505 0.488 0.497; C -0.182 0.919 -1.926; H -1.012 0.479 -2.469; H 0.749 0.714 -2.450; H -0.310 1.992 -1.813"}}, {"species": "TeMe", "name": "methyltellurium", "formula": "CH3Te", "spin": "doublet", "⟨S²⟩_in_ωB97M-V": 0.753, "starts_relaxed": {"by the learned potential": 16, "by DFT, until clearly higher": 3}, "in_PBE0-D3(BJ)": {"bonds_to_the_centre": [{"ligand": "Me", "count": 1, "distances_Å": {"Te–C": 2.135}, "bond_order": 1.03, "relaxed_force_constant_N_per_m": 219, "ligand's_intrinsic_charge_e": -0.12}], "centre's_charge_e": {"intrinsic": 0.12, "Bader": 0.19}, "centre's_intrinsic_spin_population": 1.0, "dipole_moment_D": 1.29, "highest_filled_level_eV": -5.91, "orbital_gap_eV": 2.19, "zero_point_energy_kJ_per_mol": 91.1, "entropy_at_298_K_J_per_mol_K": 263, "strongest_harmonic_infrared_bands_[cm⁻¹,km/mol]": [[441, 16], [544, 4], [1250, 7], [1456, 10], [3070, 5]], "atoms_Å": "Te 0.000 0.000 0.000; C -0.967 1.304 1.387; H -1.546 2.053 0.854; H -0.231 1.764 2.041; H -1.639 0.683 1.980"}}, {"species": "H", "name": "hydrogen atom", "formula": "H", "smiles": "[H]", "spin": "doublet", "⟨S²⟩_in_ωB97M-V": 0.75}], "run_times": ["search over shapes, conformers and spins, with the learned potential OrbMol-v2, 2 runs (5 to 6 atoms): 19 to 21 s each on 4 vCPUs (AMD EPYC).", "PBE0-D3(BJ) relaxations and vibrations, in the DFT code, 3 runs (1 to 6 atoms): 4 to 118 s each on 4 vCPUs (AMD EPYC, Intel Xeon).", "single points in four functionals, with PBE0's charges and bond orders, in the DFT code, 3 runs (1 to 6 atoms): 7 to 47 s each on 4 vCPUs (AMD EPYC, Intel Xeon).", "PBE0 single points without and with spin–orbit coupling, in the DFT code, 3 runs (1 to 6 atoms): 3 to 15 s each on 4 vCPUs (AMD EPYC).", "CCSD(T) in a triple-zeta basis, and MP2 in a quadruple-zeta one, in the DFT code, 2 runs (5 to 6 atoms): 14 to 40 s each on 8 vCPUs (AMD EPYC).", "CCSD(T) in a triple-zeta basis, and MP2 in a quadruple-zeta one, in the DFT code (1 atoms): 2 s on 4 vCPUs (AMD EPYC).", "PBE0-D3(BJ) single points of the two unrelaxed fragments, in the DFT code (5 atoms): 8 s on 4 vCPUs (AMD EPYC)."]}